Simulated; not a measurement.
{"material": "amorphous SiO₂/largely crystalline HfO₂ with an oxide layer of 75% Mo and 25% La", "family": "dipole layers between amorphous silica and largely crystalline hafnia", "design": {"dopant": "Mo", "codopant": "La", "share": 25}, "added_cations_1e14_per_cm2": {"La": 1.81, "Mo": 5.44}, "method": "Learned potentials made this structure. NEP89 quenched the two films, and PET-MAD relaxed them, and then, with every mass set to 25 u, melted the middle of the stack at 5000 K, held it at 3200 K for 4.5 ps, cooled it to 1400 K in 9 ps and then to 100 K, and relaxed it. r²SCAN at 500 eV (PAW, Γ point, dipole correction) then relaxed it for up to 12 steps, towards 0.12 eV/Å. Atoms tagged 0 stayed where the potentials put them, and those tagged 2 moved as one body. The undoped stacks' and crystalline oxides' values were calculated beforehand in the DFT code, with the same PAW files. A threshold shift is the vacuum step of a blank, which is the same stack with a layer of HfO₂, less this stack's.", "check_against_measurements": "This method missed its check: for six elements, differences between mean shifts were 0.32 V off, where 0.25 was allowed and predicting no change gives 0.44. That supports a large change's direction, and not its size. The other quantities are unchecked. No measured shift was compared for Mo.", "limits": "There is no silicon channel, gate metal or fixed charge, and the layer was put at the interface by hand. The potentials have no explicit long-range electrostatics. PET-MAD's energies favour large dipoles more than r²SCAN's do, so it probably exaggerates differences between layers. The slab's free faces can set its gap. The melt's height is fixed by an assumed volume for each oxide, which the added thickness mostly repeats.", "note": "This is one small glass. Its step scatters from glass to glass by 0.6 to 1.2 V, depending on the layer, so only the mean of many is a prediction. A state's shares are as the DFT code divides it among the atoms, and another division would give other shares.", "zero_of_the_shifts": "The blank only adds HfO₂ to HfO₂, which should shift nothing, yet its vacuum step lies 0.26 ± 0.05 V from that of the stack with no layer, for an unknown cause. So the zero of these shifts is unsure by about that much, and those from the blank were mostly more negative than the measured ones.", "threshold_shift_of_all_cells_V": {"mean": -0.326, "standard_error": 0.084, "cells": 125, "mean_from_the_stack_with_no_layer": -0.053}, "r2SCAN": {"vacuum_step_hafnia_less_silica_eV": -1.805, "slab_gap_eV": 2.179, "highest_filled_state_shares": {"Si": 0.04, "O": 0.96, "Hf": 0.0, "La": 0.0, "Mo": 0.0}, "lowest_empty_state_shares": {"Si": 0.0, "O": 0.36, "Hf": 0.04, "La": 0.0, "Mo": 0.59}, "threshold_shift_V": 0.022, "largest_force_left_eV_per_angstrom": 0.084, "dopants": {"La": {"effective_coordination_number": 6.12, "oxygen_bond_angstrom": 2.467, "share_of_its_oxygens_on_Si": 0.21, "share_of_its_oxygens_on_Hf": 0.29}, "Mo": {"effective_coordination_number": 4.03, "oxygen_bond_angstrom": 1.785, "share_of_its_oxygens_on_Si": 0.12, "share_of_its_oxygens_on_Hf": 0.46}}, "Si_O_Si_bridges": 46, "oxygens_on_one_Si": 5, "O_O_bonds": 0}, "structure_from_the_learned_potentials": {"cell_angstrom": [10.5, 10.5, 31.0], "elements": "Si Si Si O O Si O Si O O O O O Si O Si O Si O O O Si O O Si O O O O O Si Si Si O Si Si O Si O O O O Si O Si O O O O O Si Si O O O Si Si O O O Si O O Si O O O O O O O O O O Hf O Hf Hf Hf O O Hf O O O O O O Hf Hf O Hf Hf O O Hf Hf O O Hf Hf Hf O O O Hf O Hf O Hf Hf O O O O O Hf O O Hf O O O O O O O O O O Hf O O O O O Hf O O Hf O O O Hf O O La Mo O O O O Mo O Mo O O O O O O O O O O O Mo Mo O La O Mo O", "tags": "01111111100001010101110111110010001100111110011111000000000100001001011121112222112112211221212212122121211122121112112211112121121122212122222111111111111111111111111111111", "positions_angstrom": [[6.223, 4.49, 6.773], [6.123, 4.566, 9.796], [8.232, 2.636, 10.892], [3.878, 3.19, 12.294], [5.707, 5.847, 15.112], [0.755, 5.626, 11.048], [0.776, 5.144, 9.51], [6.914, 4.922, 14.595], [9.864, 5.39, 11.848], [4.187, 0.811, 6.122], [7.568, 8.087, 6.224], [6.368, 3.982, 8.301], [7.666, 4.291, 6.025], [4.069, 7.446, 11.718], [9.73, 7.758, 7.705], [4.286, 1.659, 12.099], [4.166, 2.169, 8.316], [7.024, 2.168, 13.446], [9.373, 4.705, 7.959], [8.334, 2.452, 12.502], [3.297, 0.736, 13.008], [2.606, 9.802, 12.803], [4.89, 8.663, 6.577], [7.205, 3.723, 18.846], [8.816, 6.461, 12.478], [6.9, 5.934, 10.005], [8.164, 7.487, 11.415], [6.702, 9.373, 10.729], [3.679, 10.112, 8.416], [10.27, 10.38, 7.433], [7.32, 10.384, 9.632], [9.988, 9.17, 8.446], [6.169, 7.696, 7.033], [6.127, 0.39, 8.598], [6.799, 7.586, 10.324], [3.568, 4.619, 11.607], [9.416, 6.224, 5.675], [9.2, 7.764, 6.17], [9.558, 3.243, 10.188], [1.943, 4.677, 11.594], [3.778, 8.66, 12.792], [0.891, 7.247, 11.07], [1.714, 8.47, 10.382], [8.571, 9.499, 9.124], [10.389, 3.931, 8.972], [5.621, 7.453, 11.48], [8.008, 1.179, 10.265], [6.852, 3.463, 10.726], [3.221, 7.813, 10.359], [7.79, 5.739, 13.486], [9.216, 4.729, 6.329], [3.746, 9.859, 6.796], [6.428, 7.874, 8.656], [5.076, 3.48, 6.167], [2.205, 9.547, 6.255], [0.645, 10.102, 6.099], [0.906, 2.618, 6.43], [0.977, 9.071, 9.067], [0.717, 1.18, 5.627], [4.529, 4.672, 10.275], [3.995, 2.358, 6.696], [5.842, 6.102, 6.734], [2.51, 2.918, 6.304], [4.596, 0.791, 9.079], [4.233, 1.014, 10.619], [0.59, 2.769, 8.05], [10.373, 3.712, 5.753], [1.778, 9.723, 11.418], [10.183, 8.895, 5.404], [7.268, 0.998, 14.481], [5.826, 1.409, 12.532], [3.802, 6.014, 12.423], [9.843, 4.693, 23.774], [9.924, 3.584, 19.958], [8.224, 4.816, 20.21], [2.781, 3.688, 19.941], [1.094, 0.558, 24.067], [6.343, 8.466, 25.164], [2.839, 3.22, 25.166], [6.343, 9.94, 23.774], [4.854, 3.333, 21.204], [9.892, 2.17, 21.456], [6.342, 1.968, 23.581], [1.144, 0.863, 21.936], [6.364, 8.758, 19.922], [4.591, 1.923, 25.539], [1.093, 1.928, 25.539], [4.484, 10.123, 18.15], [6.386, 2.082, 21.499], [9.842, 3.222, 25.166], [2.844, 9.943, 23.78], [9.787, 7.48, 21.45], [6.34, 3.219, 25.165], [8.076, 8.611, 21.726], [1.093, 7.176, 25.539], [9.846, 8.471, 25.168], [4.428, 4.992, 20.016], [2.843, 1.97, 23.58], [9.991, 0.66, 20.062], [4.592, 0.556, 24.065], [4.59, 5.805, 24.059], [8.104, 9.958, 20.156], [6.346, 7.217, 23.577], [2.876, 5.043, 15.701], [8.088, 1.924, 25.537], [4.761, 9.989, 20.195], [0.249, 6.179, 15.789], [2.852, 2.276, 21.439], [8.094, 7.174, 25.532], [1.092, 5.81, 24.063], [6.351, 7.382, 21.468], [1.089, 4.37, 25.592], [1.117, 3.366, 21.788], [2.539, 0.967, 19.894], [6.417, 0.822, 19.966], [4.591, 4.365, 25.587], [1.096, 4.79, 20.271], [9.874, 6.107, 19.903], [9.849, 1.973, 23.582], [2.843, 8.469, 25.166], [4.503, 6.076, 21.884], [1.066, 6.144, 21.907], [7.594, 8.469, 15.235], [8.159, 0.795, 21.894], [8.091, 4.366, 25.588], [9.613, 8.629, 19.73], [9.845, 9.943, 23.779], [8.178, 6.069, 21.92], [7.992, 3.332, 21.552], [6.342, 4.69, 23.774], [2.861, 7.536, 21.494], [5.65, 7.747, 17.227], [4.594, 7.172, 25.532], [2.841, 7.22, 23.579], [9.853, 7.222, 23.58], [8.562, 1.836, 17.241], [8.091, 5.805, 24.061], [1.004, 8.734, 21.465], [2.84, 4.693, 23.777], [8.092, 0.555, 24.066], [4.595, 9.613, 25.591], [8.091, 9.615, 25.591], [1.095, 9.619, 25.596], [4.352, 6.201, 16.508], [4.618, 5.118, 18.042], [4.902, 9.605, 15.244], [0.227, 7.522, 17.908], [7.341, 8.279, 16.99], [3.016, 7.835, 16.725], [10.126, 8.999, 15.997], [0.511, 3.322, 15.746], [2.911, 9.047, 20.095], [7.337, 2.995, 17.163], [7.808, 9.687, 17.931], [1.228, 10.17, 20.128], [5.862, 2.239, 16.816], [2.758, 6.258, 19.946], [2.534, 0.143, 16.239], [1.533, 9.399, 13.96], [4.664, 8.572, 21.726], [9.248, 10.049, 13.498], [1.057, 9.757, 18.459], [6.38, 5.872, 20.103], [6.365, 3.575, 13.877], [1.099, 5.069, 18.093], [9.794, 7.377, 13.48], [10.266, 8.936, 14.275], [1.178, 4.776, 16.29], [4.539, 0.833, 21.853], [6.541, 9.606, 13.468], [7.761, 4.358, 15.881], [3.762, 9.558, 16.611], [8.408, 6.995, 17.525]]}, "structure_after_r2SCAN": {"cell_angstrom": [10.5, 10.5, 31.0], "elements": "Si Si Si O O Si O Si O O O O O Si O Si O Si O O O Si O O Si O O O O O Si Si Si O Si Si O Si O O O O Si O Si O O O O O Si Si O O O Si Si O O O Si O O Si O O O O O O O O O O Hf O Hf Hf Hf O O Hf O O O O O O Hf Hf O Hf Hf O O Hf Hf O O Hf Hf Hf O O O Hf O Hf O Hf Hf O O O O O Hf O O Hf O O O O O O O O O O Hf O O O O O Hf O O Hf O O O Hf O O La Mo O O O O Mo O Mo O O O O O O O O O O O Mo Mo O La O Mo O", "tags": "01111111100001010101110111110010001100111110011111000000000100001001011121112222112112211221212212122121211122121112112211112121121122212122222111111111111111111111111111111", "positions_angstrom": [[6.223, 4.49, 6.773], [6.207, 4.597, 9.791], [8.258, 2.635, 10.891], [3.993, 3.219, 12.282], [6.18, 5.936, 15.199], [0.873, 5.626, 10.982], [0.834, 5.122, 9.455], [7.233, 4.944, 14.509], [9.987, 5.417, 11.784], [4.187, 0.811, 6.122], [7.568, 8.087, 6.224], [6.368, 3.982, 8.301], [7.666, 4.291, 6.025], [4.168, 7.478, 11.682], [9.73, 7.758, 7.705], [4.35, 1.664, 12.121], [4.166, 2.169, 8.316], [7.107, 2.179, 13.467], [9.373, 4.705, 7.959], [8.39, 2.466, 12.494], [3.325, 0.758, 13.013], [2.692, 9.791, 12.797], [4.89, 8.663, 6.577], [8.126, 4.135, 18.609], [8.972, 6.527, 12.382], [7.054, 5.933, 9.954], [8.289, 7.557, 11.332], [6.72, 9.372, 10.73], [3.679, 10.112, 8.416], [10.27, 10.38, 7.433], [7.321, 10.391, 9.627], [9.988, 9.17, 8.446], [6.169, 7.696, 7.033], [6.127, 0.39, 8.598], [6.881, 7.579, 10.288], [3.672, 4.653, 11.6], [9.416, 6.224, 5.675], [9.2, 7.764, 6.17], [9.578, 3.242, 10.189], [2.054, 4.67, 11.519], [3.927, 8.715, 12.739], [1.014, 7.238, 11.012], [1.797, 8.496, 10.351], [8.571, 9.499, 9.124], [10.389, 3.931, 8.972], [5.72, 7.381, 11.446], [8.009, 1.173, 10.285], [6.889, 3.474, 10.73], [3.321, 7.865, 10.323], [7.885, 5.756, 13.274], [9.216, 4.729, 6.329], [3.746, 9.859, 6.796], [6.428, 7.874, 8.656], [5.076, 3.48, 6.167], [2.205, 9.547, 6.255], [0.645, 10.102, 6.099], [0.906, 2.618, 6.43], [0.977, 9.071, 9.067], [0.717, 1.18, 5.627], [4.629, 4.75, 10.278], [3.995, 2.358, 6.696], [5.842, 6.102, 6.734], [2.51, 2.918, 6.304], [4.596, 0.791, 9.079], [4.311, 1.022, 10.636], [0.59, 2.769, 8.05], [10.373, 3.712, 5.753], [1.854, 9.725, 11.412], [10.183, 8.895, 5.404], [7.436, 0.986, 14.455], [5.879, 1.419, 12.604], [3.843, 6.063, 12.416], [10.502, 4.965, 23.821], [10.605, 3.819, 20.016], [8.894, 5.082, 20.177], [3.433, 3.934, 19.993], [1.753, 0.83, 24.114], [7.002, 8.739, 25.211], [3.498, 3.492, 25.213], [7.002, 10.212, 23.822], [5.506, 3.574, 21.267], [10.531, 2.424, 21.495], [7.002, 2.24, 23.628], [1.822, 1.125, 21.968], [6.999, 8.983, 19.967], [5.25, 2.196, 25.586], [1.752, 2.2, 25.586], [5.083, 10.306, 18.153], [7.032, 2.297, 21.552], [10.502, 3.494, 25.214], [3.503, 10.215, 23.828], [10.413, 7.729, 21.486], [6.999, 3.491, 25.213], [8.713, 8.885, 21.798], [1.752, 7.448, 25.587], [10.505, 8.743, 25.215], [5.072, 5.228, 20.095], [3.502, 2.243, 23.628], [10.637, 0.869, 20.167], [5.252, 0.829, 24.113], [5.25, 6.077, 24.107], [8.735, 10.182, 20.196], [7.005, 7.489, 23.624], [3.456, 5.213, 15.769], [8.748, 2.196, 25.584], [5.404, 10.229, 20.21], [0.896, 6.541, 15.78], [3.528, 2.543, 21.492], [8.753, 7.446, 25.58], [1.751, 6.082, 24.11], [7.0, 7.625, 21.511], [1.748, 4.643, 25.64], [1.778, 3.619, 21.841], [3.269, 1.212, 19.951], [7.058, 1.062, 19.994], [5.25, 4.637, 25.634], [1.75, 5.037, 20.323], [10.556, 6.351, 19.946], [10.508, 2.245, 23.63], [3.503, 8.741, 25.213], [5.154, 6.335, 21.942], [1.727, 6.411, 21.955], [8.167, 8.56, 15.182], [8.791, 1.06, 21.949], [8.75, 4.638, 25.636], [10.15, 8.82, 19.747], [10.504, 10.215, 23.826], [8.841, 6.329, 21.951], [8.598, 3.575, 21.479], [7.001, 4.962, 23.821], [3.504, 7.782, 21.54], [6.254, 7.913, 17.25], [5.253, 7.444, 25.58], [3.501, 7.492, 23.626], [10.513, 7.494, 23.627], [9.266, 1.985, 17.097], [8.751, 6.077, 24.109], [1.628, 9.003, 21.483], [3.499, 4.965, 23.825], [8.752, 0.827, 24.113], [5.254, 9.886, 25.638], [8.75, 9.887, 25.639], [1.754, 9.891, 25.643], [4.92, 6.345, 16.635], [5.279, 5.26, 18.128], [5.329, 9.537, 15.231], [0.851, 7.808, 17.935], [7.948, 8.432, 16.988], [3.546, 7.953, 16.956], [10.481, 9.166, 16.122], [0.98, 3.669, 15.75], [3.547, 9.286, 20.139], [8.08, 3.185, 17.036], [8.341, 9.857, 17.921], [1.93, 10.457, 20.214], [6.563, 2.445, 16.927], [3.421, 6.508, 19.992], [3.045, 0.177, 16.254], [1.678, 9.272, 13.963], [5.308, 8.824, 21.757], [9.599, 10.176, 13.575], [1.647, 10.043, 18.565], [7.026, 6.079, 20.167], [6.51, 3.595, 13.959], [1.69, 5.345, 18.106], [9.901, 7.423, 13.428], [10.392, 8.924, 14.384], [1.735, 5.073, 16.3], [5.202, 1.076, 21.904], [6.85, 9.597, 13.408], [8.331, 4.415, 15.596], [4.3, 9.644, 16.676], [8.988, 7.163, 17.583]]}, "run_times": ["melt and quench of 2 cells with the learned potential PET-MAD, 64 runs (173 atoms): 2,351 to 5,609 s each on 4 vCPUs (AMD EPYC, Intel Xeon).", "r²SCAN relaxation, 127 runs (173 atoms): 161 to 933 s each on 16 vCPUs (AMD EPYC, Intel Xeon).", "HSE06 single point, 4 runs (173 atoms): 524 to 1,061 s each on 16 vCPUs (AMD EPYC, Intel Xeon)."]}